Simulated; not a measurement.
{"formula": "Ti2Nb6Ru", "space_group": "C2/m", "property": "Bader charges", "method": {"name": "r²SCAN, with Bader's analysis of the density", "program": "our DFT code", "known_error": "In our tests on over 100 crystals, our DFT code's and VASP's mean charges of an element differed by 0.01 e in the median, and by about 0.3 e at most, in perchlorates, where our DFT code's match a calculation with all the electrons."}, "notes": ["Sites are numbered by element in the order of the structure's list, and are given only where an element's atoms differ by 0.05 e or more.", "A Bader charge is not an oxidation state: in a salt it's usually smaller, and in an alloy it also counts how the atoms share the space.", "Our own script averages the atoms' charges, and gives any maximum of the density on a bond between two like atoms of a non-metal or metalloid to those atoms.", "Electrons between the atoms, as in an electride, count as an atom's unless the density has a maximum there."], "structure": {"cell": {"a": 13.497, "b": 4.682, "c": 5.304, "beta": 112.86}, "sites": [["Ti", "4i", 0.1057, 0, 0.6879], ["Nb", "4i", 0.2213, 0, 0.3274], ["Nb", "4i", 0.3332, 0, 0.0007], ["Nb", "4i", 0.4473, 0, 0.6707], ["Ru", "2a", 0, 0, 0]], "relaxed_in": "r²SCAN", "starting_structure": "a calculated one from the Alexandria database"}, "values": {"mean_charges_e": {"Ti": 0.98, "Nb": -0.04, "Ru": -1.74}, "charges_of_unlike_sites_e": {"Nb1": -0.05, "Nb2": -0.12, "Nb3": 0.05}, "mean_basin_volumes_Å3": {"Ti": 11.6, "Nb": 18.2, "Ru": 22.2}}, "ground_state": {"method": "r²SCAN", "program": "our DFT code", "energy_above_hull_meV_per_atom": 70, "magnetic_order": "none"}, "run_times": {"this_property": ["Our DFT code, r²SCAN single point with Bader charges (9 atoms, 576 k-points): 21 s on 16 vCPUs (AMD EPYC)."]}}